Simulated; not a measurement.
{"formula": "Cu2CdSnTe4", "space_group": "I-42m", "property": "point defect", "of": {"defect": "Sb on Sn's site"}, "method": {"name": "r²SCAN+rVV10 supercell at one k-point, searched from several starting structures in PBEsol, corrected for its size, and set against HSE06's band edges", "program": "VASP 6.6.1, with our DFT code for the band edges and the permittivity, and pydefect 0.10.1 for the correction", "known_error": "Twenty donors' levels were 0.15 eV from measured ones on average, but the seven deeper than 0.1 eV were 0.4 off and the worst 1.4; formation energies were 0.5 eV off for Schottky and Frenkel pairs, nearly all in halides, and a like calculation of neutral oxygen vacancies was 0.8 eV off."}, "notes": ["Charges from +1 to −1 were calculated, in a supercell of 48 atoms whose images lie 11.6 Å apart. There, at one mean-value k-point, away from Γ, VASP relaxed eight defect structures with PBEsol, and then, with r²SCAN+rVV10, the best at each charge that the defect held. A relaxation stops, often at its first step in the second functional, once it is predicted to gain under 4 meV more in the first or 8 meV in the second, and that gain is counted. One that runs out of steps may have up to 50 meV left. The size correction (after Kumagai and Oba) uses a static permittivity of 12.9 to 13.7 by axis, from our DFT code's perturbation theory with r²SCAN. That functional gives this crystal a direct gap of only 0.21 eV, so the permittivity is a rough one, from a coarse k-mesh that avoids the points of high symmetry.", "The remaining notes are on the crystal's structure and ground state.", "r²SCAN+rVV10 puts Cu's and Ag's filled d levels too high, so such a compound's gap is typically 0.6 to 1.1 eV too narrow, and can close.", "With spin–orbit coupling a gap in r²SCAN+rVV10 is usually too narrow, so it needn't be nearer the real one than the gap without."], "caution": "Some of these results are doubtful; see the notes after them.", "values": {"host_band_gap_eV": 0.71, "stable_charges": [1, 0], "transition_levels": [{"charges": "+1/0", "above_valence_band_eV": 0.36, "below_conduction_band_eV": 0.34}], "formation_energy_with_fermi_level_at_valence_band_top_eV": {"+1": 0.4, "0": 0.76, "-1": 1.52}, "formation_energy_with_fermi_level_in_mid_gap_eV": 0.75, "growth_for_these_energies": {"favours_the_defect": "most", "chemical_potentials_from_elements_at_0_K_eV": {"Sb": 0.0, "Sn": -0.35}, "in_equilibrium_with": ["the phases into which the crystal would decompose, in its place", "elemental Cu", "solid CdTe from the Materials Project", "solid Cu₅Sn₂Te₇ from the Materials Project", "solid SnSb₆Te₁₀ (structure by analogy)"]}, "unpaired_electrons": {"+1": 0, "0": 1}, "capture_of_a_carrier": {"charge_before": 0, "captures": "hole", "zero_phonon_line_eV": 0.36, "relaxation_energy_eV": 0.07, "mean_phonon_energy_meV": null, "huang_rhys_factor": null, "classical_barrier_to_nonradiative_capture_eV": null, "emission_peak_if_radiative_eV": 0.29, "emission_width_at_300_K_eV": 0.14}}, "structure": {"cell": {"a": 6.218, "c": 12.299}, "sites": [["Cu", "4d", 0, 0.5, 0.25], ["Cd", "2a", 0, 0, 0], ["Sn", "2b", 0, 0, 0.5], ["Te", "8i", 0.2479, 0.2479, 0.358]], "relaxed_in": "r²SCAN+rVV10", "starting_structure": "a calculated one from the Materials Project"}, "ground_state": {"method": "r²SCAN+rVV10", "program": "our DFT code", "energy_above_hull_meV_per_atom": 12, "magnetic_order": "none"}, "notes_on_the_results": {"notes": ["Aligned by the mean electrostatic potential, HSE06's valence-band top lies 0.39 eV below r²SCAN+rVV10's, and its conduction-band bottom 0.12 eV above r²SCAN+rVV10's, whose gap is 0.19 eV with the supercell's settings. Spin–orbit coupling is left out, and may narrow that gap by up to a few tenths of an eV. Unless it is said below, a deep level stays put while those edges move, so its depth changes by that edge's shift.", "No negative state was found to be stable in the gap (though the crossing (0/−1) lies only 0.05 eV inside the conduction band).", "At a charge of +1, it has 4 Te at 2.82 Å, where Sn had 4 Te at 2.79 Å. At a charge of 0, with one unpaired electron and 66% of the atoms' spin on four Te and one Sb, it has 4 Te at 2.87 Å, where Sn had 4 Te at 2.79 Å.", "These energies put the crystal 12 meV per atom above its competing phases of other formulas, which is within the functional's error, so it is taken as level with them, which narrows the chemical potentials' range or fixes them.", "At a charge of 0 the defect can capture a hole from the valence-band top, which frees 0.36 eV. The atoms then move, by 2.0 amu^½ Å in mass-weighted distance, and give 0.07 eV to phonons, so the emission peaks at 0.29 eV. They relax too little within the cell for the phonons' energy to be told from noise, but by a classical estimate the band is 0.14 eV wide at half its height at 300 K. As it came, that energy is 15 meV, for a Huang–Rhys factor of 4.9, which is only for information. The two states' parabolas cross 0.29 eV up, which is the classical barrier to capture without light. Any error in HSE06's gap passes into these energies. With so little relaxation the barrier can't be told from noise either. In our tests in GaN, this method's emission peaks were 0.15 to 0.9 eV too low.", "Not every starting structure settled in the search for a distortion that traps an electron at a charge of +1, so a lower state at a charge of 0 may have been missed.", "The level (+1/0) lies inside r²SCAN's own valence band, and would leave the gap if it moved with that edge to HSE06's. Only the nearest neighbours are listed, so longer bonds may be left out."]}, "run_times": {"this_property": ["Our DFT code, r²SCAN single point, 2 runs (8 atoms): 9 s (36 k-points) and 13 s (144 k-points) on 4 vCPUs (AMD EPYC).", "Our DFT code, r²SCAN single point with band energies, 4 runs (8 atoms): from 9 s (5×5×5 k-mesh, bands at 3 k-points) to 23 s (5×5×5 k-mesh, bands at 61 k-points) on 4 vCPUs (AMD EPYC), summing to 54 s.", "Our DFT code, HSE06 single point with band energies, 2 runs (8 atoms, 75 k-points): 79 s (bands at 2 k-points) and 1.8 min (bands at 3 k-points) on 16 vCPUs (AMD EPYC).", "Our DFT code, HSE06 single point (8 atoms, 75 k-points): 40 s on 16 vCPUs (AMD EPYC).", "Our DFT code, r²SCAN DFPT permittivity and Born charges with their ground state (8 atoms, 32 k-points): 8.8 min on 4 vCPUs (AMD EPYC).", "Our DFT code, r²SCAN DFPT Γ-point phonons with their ground state (8 atoms, 32 k-points): 29 min on 4 vCPUs (AMD EPYC).", "pydefect, finite-size charge corrections, 10 runs: 2 to 3 s each on 4 vCPUs (AMD EPYC), summing to 24 s.", "Its runs, timed or not, include those on the perfect crystal, and any on an element, but not those behind its hull of competing phases."]}}